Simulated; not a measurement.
{"material": "amorphous Y₂₈Zr₂₇Hf₂₄Al₂₁ oxide", "family": "amorphous high-κ oxides", "design": {"base": "Zr", "second": "Al", "second_percent": 21, "third": "Y", "third_percent": 28, "fourth": "Hf", "fourth_percent": 24, "nitrogen": 0}, "nominal_atomic_percent": {"Al": 7.62, "Hf": 8.71, "O": 63.7, "Y": 10.16, "Zr": 9.8}, "method": "One cell of this glass, which learned potentials quenched from the melt and DFT then relaxed. One cell's values scatter about the glass's. Springs kept the hot anions from pairing. So fast a quench leaves more disorder than a real glass has, and the composition may really crystallise or unmix. VASP then calculated the cells in r²SCAN+rVV10 at one k-point, without spin. A cell counts as relaxed if no force is over 0.15 eV/Å. A learned potential proposes how the ions follow a strain or a field, and directions in which it slides are pinned. That can leave one cell's modulus a fifth too high. The moduli are Voigt's averages, an upper bound. Neighbours are counted within 1.32 times the cation's usual distance to its three nearest anions, and their means are over the cations. The mean bond length averages each kind of bond's median. The formation energy is from the elements' crystals and molecules, whose runs had their own cutoff and k-meshes, with no correction. The electrons' responses are plain r²SCAN's. The spectrum is of independent electrons on a finer mesh, with the empty bands raised by HSE06's shift. Tauc's line is fitted where α is 30,000 to 200,000 per cm, and no gap is given where it ends well below the cells' lowest transitions. The index is at 633 nm, from ε∞ in a finite field, with that spectrum's dispersion.", "check_against_measurements": {"summary": "Against measurements on dense films and bulk glasses of oxides and oxynitrides, this method's mean error, and its root-mean-square error in a change, were: density 1% low and 5% (45 cases); Young's modulus 18% low and 21% (29 cases); index 1% high and 3% (34 cases); dielectric constant κ 3% low and 37% (76 cases); Tauc gap 13% low and 23% (31 cases, and 1 with no value). Over amorphous materials of all sorts, they were 1% high and 2% for 50 bond lengths, and 1% high and 13% for 53 coordination numbers. No formation energy or thermal conductivity was compared.", "properties": {"density": {"bar": "met", "least_change_taken_as_resolved": "12%"}, "Young's modulus": {"bar": "missed, with an error in a change of 21% (23% among films), against a bar of 11% and 64% for predicting no change", "least_change_taken_as_resolved": "26%"}, "refractive index": {"bar": "missed, with an error in a change of 4.1% among films, against a bar of 3.5% and 19% for predicting no change", "least_change_taken_as_resolved": "7%"}, "dielectric constant κ": {"bar": "missed, with an error in a change of 37% (45% among films), against a bar of 15% and 90% for predicting no change", "least_change_taken_as_resolved": "57%"}, "Tauc gap": {"bar": "missed, with an error in a change of 23%, against a bar of 9% and 39% for predicting no change", "least_change_taken_as_resolved": "26%"}, "mean bond length": {"bar": "missed, with an error in a change of 2.7% among films, against a bar of 2% and 22% for predicting no change", "least_change_taken_as_resolved": "4%"}, "mean coordination number": {"bar": "missed, with an error in a change of 13% (15% among films), against a bar of 10% and 69% for predicting no change", "least_change_taken_as_resolved": "17%"}}}, "atoms_in_the_cell": {"Al": 7, "Hf": 9, "O": 65, "Y": 11, "Zr": 10}, "density_g_per_cm3": 5.96, "youngs_modulus_gpa": 123.389, "mean_coordination": 5.973, "mean_bond_length_angstrom": 2.138, "formation_energy_ev_per_atom": -3.652, "static_dielectric_constant": 16.59, "refractive_index": 2.003, "tauc_gap_ev": 5.351, "bulk_modulus_gpa": 115.208, "shear_modulus_gpa": 46.685, "electronic_dielectric_constant": 3.899, "hse06_gap_between_levels_at_gamma_ev": 5.345, "failures": [], "structure_from_the_learned_potential": {"cubic_cell_side_angstrom": 10.966, "positions_angstrom": {"Al": [[8.112, 3.155, 5.778], [2.022, 1.368, 1.859], [2.691, 1.491, 5.734], [9.726, 3.017, 2.899], [6.744, 7.669, 1.325], [4.881, 8.79, 3.893], [6.567, 1.454, 10.767]], "Hf": [[1.918, 4.084, 4.135], [5.033, 8.71, 7.206], [3.751, 7.381, 10.425], [5.204, 0.761, 3.259], [8.052, 7.224, 8.588], [9.142, 5.083, 10.751], [2.26, 8.712, 2.349], [10.647, 3.489, 8.218], [0.885, 9.789, 10.854]], "O": [[1.332, 0.367, 5.805], [5.179, 7.677, 5.37], [5.517, 2.783, 2.87], [10.956, 3.965, 3.624], [10.905, 1.579, 9.039], [6.167, 10.298, 7.076], [7.329, 5.624, 9.715], [8.244, 1.078, 10.558], [9.243, 10.255, 6.669], [3.994, 9.948, 2.713], [2.249, 10.935, 9.863], [1.877, 1.935, 3.517], [6.24, 3.149, 0.183], [9.026, 3.534, 1.309], [3.653, 3.747, 10.451], [0.347, 8.398, 1.386], [7.982, 8.996, 9.278], [10.271, 10.918, 0.108], [9.779, 3.119, 6.433], [5.736, 10.163, 4.495], [8.436, 3.407, 4.025], [0.571, 8.32, 6.648], [9.406, 6.957, 4.073], [10.524, 5.816, 1.277], [3.32, 7.769, 3.798], [8.179, 8.728, 1.596], [10.86, 5.376, 7.464], [7.7, 8.604, 5.207], [4.027, 8.87, 8.983], [4.389, 5.935, 9.197], [6.258, 5.528, 3.983], [3.517, 5.336, 4.871], [5.719, 7.726, 2.753], [0.235, 9.188, 9.041], [2.375, 6.656, 7.318], [7.788, 4.875, 6.129], [7.942, 6.24, 1.332], [4.308, 1.33, 5.038], [9.364, 10.163, 4.016], [2.291, 3.195, 5.832], [1.449, 10.674, 1.948], [9.781, 6.659, 9.607], [3.152, 1.158, 7.508], [1.051, 5.901, 4.824], [2.781, 9.028, 0.387], [3.259, 9.148, 6.331], [6.198, 0.333, 1.162], [5.169, 3.586, 7.887], [5.349, 0.991, 9.581], [7.278, 1.688, 6.214], [5.529, 8.161, 0.137], [0.031, 4.154, 10.319], [5.275, 5.21, 1.447], [1.23, 2.304, 0.61], [2.882, 4.36, 2.356], [1.763, 6.739, 9.979], [9.054, 7.192, 6.817], [10.067, 1.407, 2.347], [7.264, 0.796, 3.537], [1.723, 3.663, 8.308], [3.726, 1.339, 1.37], [6.343, 7.122, 7.483], [0.924, 8.822, 4.087], [3.02, 6.821, 1.454], [8.943, 3.437, 9.471]], "Y": [[3.278, 4.699, 7.18], [8.385, 10.89, 1.85], [1.894, 10.22, 7.63], [1.519, 5.174, 0.585], [0.389, 0.134, 3.894], [9.253, 10.615, 8.889], [4.478, 10.368, 10.948], [2.437, 2.103, 9.535], [5.347, 1.376, 7.307], [7.103, 4.284, 2.426], [10.02, 5.207, 5.422]], "Zr": [[0.542, 7.033, 8.381], [9.802, 8.658, 5.47], [5.627, 4.472, 9.58], [4.347, 3.335, 1.329], [2.132, 7.488, 5.477], [10.139, 2.111, 10.933], [9.676, 7.392, 2.126], [7.55, 10.7, 5.303], [4.423, 6.052, 3.144], [7.007, 6.708, 5.512]]}}, "structure_relaxed_by_dft": {"cubic_cell_side_angstrom": 10.96, "positions_angstrom": {"Al": [[8.112, 3.158, 5.781], [2.023, 1.368, 1.866], [2.675, 1.487, 5.724], [9.73, 3.02, 2.899], [6.734, 7.664, 1.322], [4.873, 8.784, 3.897], [6.561, 1.459, 10.746]], "Hf": [[1.936, 4.059, 4.131], [5.029, 8.699, 7.189], [3.734, 7.382, 10.411], [5.197, 0.76, 3.252], [8.048, 7.223, 8.587], [9.125, 5.082, 10.741], [2.262, 8.697, 2.344], [10.65, 3.487, 8.212], [0.879, 9.791, 10.865]], "O": [[1.33, 0.345, 5.806], [5.179, 7.662, 5.361], [5.522, 2.775, 2.869], [0.008, 3.977, 3.598], [10.909, 1.575, 9.034], [6.159, 10.294, 7.078], [7.321, 5.626, 9.709], [8.239, 1.09, 10.521], [9.239, 10.265, 6.662], [3.988, 9.932, 2.707], [2.251, 10.936, 9.88], [1.895, 1.925, 3.533], [6.24, 3.153, 0.183], [9.027, 3.529, 1.307], [3.659, 3.762, 10.451], [0.342, 8.393, 1.385], [7.996, 8.993, 9.293], [10.252, 10.915, 0.128], [9.781, 3.105, 6.424], [5.718, 10.161, 4.499], [8.447, 3.412, 4.029], [0.565, 8.34, 6.658], [9.373, 6.939, 4.084], [10.506, 5.814, 1.272], [3.316, 7.756, 3.799], [8.168, 8.718, 1.591], [10.857, 5.371, 7.456], [7.69, 8.611, 5.225], [4.003, 8.871, 8.962], [4.386, 5.941, 9.18], [6.27, 5.528, 3.979], [3.557, 5.25, 4.848], [5.721, 7.724, 2.757], [0.231, 9.19, 9.05], [2.372, 6.672, 7.31], [7.797, 4.88, 6.135], [7.928, 6.236, 1.325], [4.301, 1.34, 5.035], [9.35, 10.142, 4.0], [2.242, 3.18, 5.852], [1.451, 10.668, 1.948], [9.776, 6.648, 9.597], [3.141, 1.157, 7.501], [1.093, 5.889, 4.831], [2.772, 9.015, 0.383], [3.264, 9.159, 6.304], [6.198, 0.34, 1.151], [5.151, 3.579, 7.879], [5.324, 1.008, 9.572], [7.272, 1.694, 6.211], [5.514, 8.149, 0.136], [0.018, 4.138, 10.309], [5.272, 5.2, 1.455], [1.242, 2.313, 0.617], [2.873, 4.345, 2.338], [1.754, 6.728, 9.976], [9.065, 7.195, 6.83], [10.071, 1.407, 2.359], [7.258, 0.79, 3.529], [1.735, 3.674, 8.329], [3.727, 1.331, 1.384], [6.347, 7.13, 7.476], [0.913, 8.811, 4.079], [3.021, 6.814, 1.452], [8.936, 3.447, 9.449]], "Y": [[3.272, 4.7, 7.165], [8.386, 10.877, 1.842], [1.906, 10.214, 7.648], [1.512, 5.153, 0.584], [0.376, 0.131, 3.9], [9.255, 10.622, 8.886], [4.468, 10.362, 10.937], [2.465, 2.105, 9.526], [5.336, 1.385, 7.287], [7.105, 4.276, 2.428], [10.042, 5.192, 5.406]], "Zr": [[0.539, 7.034, 8.377], [9.783, 8.661, 5.479], [5.62, 4.475, 9.569], [4.348, 3.33, 1.329], [2.105, 7.532, 5.479], [10.137, 2.117, 10.93], [9.663, 7.388, 2.132], [7.538, 10.7, 5.299], [4.428, 6.043, 3.156], [7.027, 6.702, 5.498]]}}, "run_times": ["melt and quench on the learned potential PET-MAD-S 1.6 (with VASP's single points, to correct its pressure), 6 runs (99 to 102 atoms): 3,304 to 4,461 s each on 4 vCPUs (Intel Xeon).", "r²SCAN+rVV10 relaxation in VASP, 6 runs (99 to 102 atoms): 214 to 658 s each on 16 vCPUs (AMD EPYC, Intel Xeon).", "r²SCAN response to a field in VASP, 4 runs (99 to 102 atoms): 805 to 1,023 s each on 16 vCPUs (AMD EPYC, Intel Xeon).", "r²SCAN+rVV10 force constants in VASP, 4 runs (99 to 102 atoms): 371 to 603 s each on 16 vCPUs (AMD EPYC).", "r²SCAN+rVV10 elastic constants in VASP, 6 runs (99 to 102 atoms): 714 to 2,378 s each on 16 vCPUs (AMD EPYC, Intel Xeon).", "HSE06 levels in VASP, 4 runs (99 to 102 atoms): 168 to 339 s each on 16 vCPUs (AMD EPYC, Intel Xeon).", "r²SCAN optical spectrum in VASP, 4 runs (99 to 102 atoms): 502 to 825 s each on 16 vCPUs (AMD EPYC)."]}